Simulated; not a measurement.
{"formula": "RbIrF6", "space_group": "R-3m", "property": "effective masses", "method": {"name": "r²SCAN without spin–orbit coupling or phonons, as the bare bands' conductivity masses, averaged over each edge's carriers at 300 K", "program": "The DFT code and BoltzTraP2 26.3.1"}, "notes": ["A carrier's mass is the harmonic mean over directions.", "The distance to the next band is the least at one k-point, among the states within 0.1 eV of the edge.", "Spin–orbit coupling on its heavy atoms can change the masses markedly.", "The moments are held in their order, which a real crystal may have lost at 300 K. Another order, even of nearly the same energy, can halve or double a heavy mass.", "Values are capped at 50 mₑ. A heavier mass is only rough, and the interpolation's noise can make it far too light.", "The remaining notes are on the crystal's structure and ground state.", "The magnetic orders were compared without spin–orbit coupling, which is strong on Ir, and can change which is lowest.", "r²SCAN can choose the wrong magnetic order, or give one to a crystal that really has none."], "caution": "Some of these results are doubtful; see the notes after them.", "structure": {"cell": {"a": 7.763, "c": 7.515}, "sites": [["Rb", "3a", 0, 0, 0], ["Ir", "3b", 0, 0, 0.5], ["F", "18h", 0.1149, 0.8851, 0.6448]], "relaxed_in": "r²SCAN", "starting_structure": "a calculated one, made by putting other elements into a structure from the Materials Project or the Crystallography Open Database and relaxing it with the learned potential PET-OMat"}, "values": {"electron_mass_mₑ": "over 50", "electron_masses_by_direction_mₑ": {"in the ab plane": "over 50", "along c": "over 50"}, "electron_density_of_states_mass_mₑ": 41, "effective_density_of_conduction_states_at_300_K_per_cm3": 6.5e+21, "distance_to_the_next_conduction_band_of_its_spin_eV": 0.0, "hole_mass_mₑ": "over 50", "hole_masses_by_direction_mₑ": {"in the ab plane": "over 50", "along c": "over 50"}, "hole_density_of_states_mass_mₑ": 41, "effective_density_of_valence_states_at_300_K_per_cm3": 6.5e+21, "distance_to_the_next_valence_band_of_its_spin_eV": 0.52}, "ground_state": {"method": "r²SCAN", "program": "dft", "energy_above_hull_meV_per_atom": 0, "magnetic_order": "antiferromagnetic"}, "notes_on_the_results": {"notes": ["Electrons: 200 mₑ in the ab plane and 110 along c, with a harmonic mean of 160. Their density-of-states mass, with all bands and valleys, is 40.6 mₑ. At the edge's own wavevector, the next band of its spin lies 0.05 eV higher. Among the states within 0.1 eV of the edge, that vertical distance falls to zero.", "Holes: 3100 mₑ in the ab plane and 1700 along c, with a harmonic mean of 2500. Their density-of-states mass, with all bands and valleys, is 40.6 mₑ. At the edge's own wavevector, the next band of its spin lies 0.54 eV lower. Among the states within 0.1 eV of the edge, that vertical distance falls to about 0.52 eV.", "The gap of these bands, 0.50 eV, is well under HSE06's, 2.02, so their edges may be other states than the real ones, or have other shapes.", "The magnetic cell is twice as large as the crystal's primitive cell. That folds the bands, so the next band can be the same one, brought from another wavevector.", "The remaining notes are on the crystal's structure and ground state.", "Without a U, the gap in r²SCAN of a compound with moments on an open d shell can be several times too narrow.", "By the formula's charges, its Ir has four 5d electrons, and in an octahedron spin–orbit coupling usually leaves such an ion with no moment (J = 0). So the real crystal may well have no moments on Ir, and no order of them. In our tests K₂OsBr₆ and Ba₂YIrO₆ kept their moments even with the coupling, though both are really non-magnetic (Warzanowski et al., doi:10.1103/PhysRevB.108.125120, 2023; and Hammerath et al., arXiv:1707.06027, 2017)."], "on_the_method": {"known_error": "We have no test on magnets or on bands as narrow as its electrons' and holes', whose masses depend strongly on the functional, and whose real carriers often hop as small polarons."}}, "run_times": {"this_property": ["r²SCAN single point with band energies, 4 runs (16 atoms, 175 k-points, spin-polarised): from 7 s (bands at 31 k-points) to 88 s (bands at 320 k-points) on 16 vCPUs, summing to 2.3 min.", "BoltzTraP2, band interpolation and Boltzmann transport (16 atoms, 6 bands, 31 irreducible k-points): 4 s on 4 vCPUs (AMD EPYC).", "Together these used 37 vCPU-minutes."]}}